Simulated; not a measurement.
{"formula": "Co2Ga3", "space_group": "P-3m1", "property": "phonon-limited electrical resistivity", "method": {"name": "An attempt at harmonic phonons and their coupling to the electrons by linear response in r²SCAN, without spin–orbit coupling, and then at the Boltzmann equation, whose result our own script scales to the converged plasma energy", "program": "dft", "known_error": "In our tests it gave 0.35 to 1.6 times the measured resistivities of 37 compounds, and typically 0.85 times."}, "notes": ["The remaining notes are on the crystal's structure and ground state.", "r²SCAN puts the magnetic metals Cr, Fe and Co too low in energy beside many of their compounds, so one that has been made can seem unstable, most of all where that element is among its competing phases.", "r²SCAN can give a metal moments that are too large, or that the real one lacks, and can choose the wrong order."], "caution": "Some of these results are doubtful; see the notes after them.", "values": {"resistivity_300K_microohm_cm": null}, "structure": {"cell": {"a": 4.003, "c": 4.856}, "sites": [["Co", "2d", "1/3", "2/3", 0.1361], ["Ga", "1a", 0, 0, 0], ["Ga", "2d", "1/3", "2/3", 0.6363]], "relaxed_in": "r²SCAN", "starting_structure": "a calculated one from the Alexandria database"}, "ground_state": {"method": "r²SCAN", "program": "dft", "energy_above_hull_meV_per_atom": 33, "magnetic_order": "ferromagnetic", "kind_of_order_is_decided_in_this_method": false}, "notes_on_the_results": {"notes": ["No value is given. The ground state has moments, which a run in PBEsol didn't keep, and this calculation is of the crystal without them.", "The run's numbers follow all the same. They may be far off.", "The DFT code relaxed the crystal again in r²SCAN, where its volume is 0.9% smaller. Linear response gave its harmonic phonons and their coupling to the electrons, on a mesh that stands for a supercell 12 Å wide. The electrons' smearing of 0.4 eV, with which the phonons were calculated, can hide a weak charge-density wave. For the sums over the Fermi surface, the phonons and their coupling were interpolated onto a much denser mesh.", "By the Boltzmann equation, phonons give a perfect crystal 17.9 μΩ cm at 300 K, as the inverse of its mean conductivity. It is 16.1 in the plane of a and b, and 23.0 along c.", "Carriers, in r²SCAN: a plasma energy of 4.75 eV, 1.06 states per eV per atom at the Fermi level, and a root mean square speed of 0.33 × 10⁶ m/s. The plasma energy is a root mean square over directions. It is 5.03 in the plane of a and b, and 4.13 along c. The density of states is averaged over much less than 0.1 eV, and a mean over that range differs from it.", "Scattering: λ = 0.34, and λ_tr = 0.39 with each collision counted by how much it turns the current. Half of λ_tr comes from phonons under 18.8 meV. The lifetime, by Drude's formula, is 12.1 fs.", "In μΩ cm, the resistivity is 1207 λ_tr over the square of the plasma energy in eV, times 0.95 for how fully 300 K excites the phonons, and times 0.90 for the rest: the current favours the states that scatter least, and the bands change within kT of the Fermi level. With only the temperature and the phonons' excitation changed, as in Ziman's formula, it rises by 0.368% per K at 300 K, and falls to 2.53 μΩ cm at 77 K, where that formula errs high. Half of the resistivity at 77 K comes from phonons under 16.2 meV.", "The mean free path, weighted by the current, is 5.32 nm. A square wire 8 nm wide along a, the best of three directions at right angles, would have 25.1 μΩ cm, if its walls scatter every electron diffusely. Wires in other directions may differ: in our two tests on cubic metals, they gave up to 7% more in NiAl, and about twice as much in ReO₃.", "By Drude's formula, the resistivity is scaled from the plasma energy on the Fermi surface's mesh to the converged one. The mean free path isn't scaled, and its change with the mesh isn't given. With an eighth of the points on the mesh for the Fermi surface, the resistivity comes out within 1%, and the wire's differs by under 1%. The full mesh's density of states is within 3% of the converged one. The phonons' own mesh wasn't refined. At q = (0.5, 0, 0) and q = (0.5, 0, 0.5) in the reciprocal axes of the cell that is given, where a distortion would double the primitive cell, the phonons are merely interpolated, so an instability there could be missed.", "The Fermi level lies on a narrow peak, where the density of states is 38% above its mean over about 0.2 eV either way. The smeared phonons don't feel that peak, and scattering would wash it out, so λ may be too high. Spin fluctuations are left out, and if they are strong here they would add to the resistivity.", "The remaining notes are on the crystal's structure and ground state.", "The magnetic order is undecided, since the lowest states are too close to rank with confidence."]}, "run_times": {"this_property": ["r²SCAN single point, 2 runs (5 atoms): 4 s (144 k-points) and 12 s (1,470 k-points) on 4 vCPUs (Intel Xeon 6975P-C).", "r²SCAN relaxation (5 atoms, 648 k-points, 4 steps): 12 s on 4 vCPUs (Intel Xeon Platinum 8175M).", "r²SCAN DFPT electron–phonon coupling with its ground state, Boltzmann resistivity and Eliashberg equations (5 atoms, 486 k-points, 18-point q-mesh, 9,216-point fine k- and q-mesh): 18 min on 16 vCPUs (AMD EPYC).", "Together these used 4.9 vCPU-hours."]}}